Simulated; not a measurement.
{"formula": "K3Li2AlF9", "space_group": "P-3m1", "property": "Bader charges", "method": {"name": "r²SCAN, with Bader's analysis of the density", "program": "our DFT code", "known_error": "In our tests on over 100 crystals, our DFT code's and VASP's mean charges of an element differed by 0.01 e in the median, and by about 0.3 e at most, in perchlorates, where our DFT code's match a calculation with all the electrons."}, "notes": ["Sites are numbered by element in the order of the structure's list, and are given only where an element's atoms differ by 0.05 e or more.", "A Bader charge is not an oxidation state: in a salt it's usually smaller, and in an alloy it also counts how the atoms share the space.", "Our own script averages the atoms' charges, and gives any maximum of the density on a bond between two like atoms of a non-metal or metalloid to those atoms.", "Electrons between the atoms, as in an electride, count as an atom's unless the density has a maximum there.", "The remaining notes are on the crystal's structure and ground state.", "r²SCAN can give a metal moments that are too large, or that the real one lacks, and can choose the wrong order."], "caution": "The crystal's structure or ground state is in some doubt; see the notes after the results.", "structure": {"cell": {"a": 5.474, "c": 6.961}, "sites": [["K", "1a", 0, 0, 0], ["K", "2d", "1/3", "2/3", 0.3251], ["Li", "2d", "1/3", "2/3", 0.808], ["Al", "1b", 0, 0, 0.5], ["F", "3e", 0.5, 0, 0], ["F", "6i", 0.1562, 0.8438, 0.6506]], "relaxed_in": "r²SCAN", "starting_structure": "a calculated one from the Alexandria database"}, "values": {"mean_charges_e": {"K": 0.89, "Li": 0.92, "Al": 2.63, "F": -0.8}, "charges_of_unlike_sites_e": {"F1": -0.6, "F2": -0.89}, "mean_basin_volumes_Å3": {"K": 16.5, "Li": 3.0, "Al": 3.0, "F": 13.6}}, "ground_state": {"method": "r²SCAN", "program": "our DFT code", "energy_above_hull_meV_per_atom": 26, "magnetic_order": "ferromagnetic", "kind_of_order_is_decided_in_this_method": false}, "notes_on_the_results": {"notes": ["The remaining notes are on the crystal's structure and ground state.", "The magnetic order is undecided, since the lowest states are too close to rank with confidence.", "The ground state's Fermi level lies about 0.2 eV below a gap of about 8.6 eV, with 1 hole between them for every 15 atoms. The crystal's carriers and moments are those of holes in its anions' p bands. A functional without exact exchange spreads such holes too far, and so can a hybrid on the same symmetric structure. A real crystal would probably trap them, on single anions or in bonds between two, and not be a magnetic metal."]}, "run_times": {"this_property": ["Our DFT code, r²SCAN single point with Bader charges (15 atoms, 486 k-points, spin-polarised): 18 s on 16 vCPUs (Intel Xeon)."]}}